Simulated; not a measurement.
{"formula": "ZrNCl", "space_group": "R-3m", "property": "Bader charges", "method": {"name": "r²SCAN+rVV10, with Bader's analysis of the density", "program": "our DFT code", "known_error": "In our tests on over 100 crystals, our DFT code's and VASP's mean charges of an element differed by 0.01 e in the median, and by about 0.3 e at most, in perchlorates, where our DFT code's match a calculation with all the electrons."}, "notes": ["A Bader charge is not an oxidation state: in a salt it's usually smaller, and in an alloy it also counts how the atoms share the space.", "Our own script averages the atoms' charges, and gives any maximum of the density on a bond between two like atoms of a non-metal or metalloid to those atoms.", "The remaining notes are on the crystal's structure and ground state.", "The gap in r²SCAN+rVV10 is typically 20 to 30% too narrow, by our tests."], "caution": "The crystal's structure or ground state is in some doubt; see the notes after the results.", "structure": {"cell": {"a": 3.605, "c": 27.67}, "sites": [["Zr", "6c", 0, 0, 0.1193], ["N", "6c", 0, 0, 0.1976], ["Cl", "6c", 0, 0, 0.3876]], "relaxed_in": "r²SCAN+rVV10", "starting_structure": "a measured one from the Crystallography Open Database"}, "values": {"mean_charges_e": {"Zr": 2.38, "N": -1.68, "Cl": -0.7}, "mean_basin_volumes_Å3": {"Zr": 11.1, "N": 13.2, "Cl": 27.6}}, "ground_state": {"method": "r²SCAN+rVV10", "program": "our DFT code", "energy_above_hull_meV_per_atom": 0, "magnetic_order": "none"}, "notes_on_the_results": {"notes": ["The remaining notes are on the crystal's structure and ground state.", "Learned potentials relaxed some other structures of this formula and put them higher, and DFT didn't calculate them, so one may still be lower."]}, "run_times": {"this_property": ["Our DFT code, r²SCAN+rVV10 single point with Bader charges (6 atoms, 432 k-points): 9 s on 4 vCPUs (AMD EPYC)."]}}